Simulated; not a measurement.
{"material": "amorphous SiO₂/largely crystalline HfO₂ with an oxide layer of 75% Al and 25% Gd", "family": "dipole layers between amorphous silica and largely crystalline hafnia", "design": {"dopant": "Al", "codopant": "Gd", "share": 25}, "added_cations_1e14_per_cm2": {"Al": 5.44, "Gd": 1.81}, "method": "Learned potentials made this structure. NEP89 quenched the two films, and PET-MAD relaxed them, and then, with every mass set to 25 u, melted the middle of the stack at 5000 K, held it at 3200 K for 4.5 ps, cooled it to 1400 K in 9 ps and then to 100 K, and relaxed it. r²SCAN in VASP at 420 eV (PAW, Γ point, dipole correction) then relaxed it for up to 12 steps, towards 0.12 eV/Å. Atoms tagged 0 stayed where the potentials put them, and those tagged 2 moved as one body. A threshold shift is the vacuum step of a blank, which is the same stack with a layer of HfO₂, less this stack's. The learned potential is poor for open 4f shells, so it melted Y in place of Gd, and only the DFT relaxation tells the two apart. There Gd is trivalent, with its 4f electrons held in the core, so their levels are left out of the gap. Our DFT code has no PAW file of Eu, Gd or Yb with 4f in the core, so VASP calculated these cells. The undoped ones are our DFT code's.", "check_against_measurements": "This method missed its check: for six elements, differences between mean shifts were 0.32 V off, where 0.25 was allowed and predicting no change gives 0.44. That supports a large change's direction, and not its size. The other quantities are unchecked. Measured with Al alone, in other stacks: +40 mV for each 10¹⁴/cm² (Suarez-Segovia et al., IEEE Electron Device Letters), and +0.12 V for 0.56 nm of its oxide (Zheng et al., IEEE Transactions on Electron Devices, 2022). Measured with Gd alone, in other stacks: about −0.35 V from a cap of unknown dose, though +0.11 V without the gate's silicon overlayer (Caraveo-Frescas et al., Applied Physics Letters, 2012).", "limits": "There is no silicon channel, gate metal or fixed charge, and the layer was put at the interface by hand. The potentials have no explicit long-range electrostatics. PET-MAD's energies favour large dipoles more than r²SCAN's do, so it probably exaggerates differences between layers. The slab's free faces can set its gap. The melt's height is fixed by an assumed volume for each oxide, which the added thickness mostly repeats.", "note": "This is one small glass. Its step scatters from glass to glass by 0.6 to 1.2 V, depending on the layer, so only the mean of many is a prediction. A state's shares are of its weight inside VASP's PAW spheres, and another division would give other shares.", "zero_of_the_shifts": "The blank only adds HfO₂ to HfO₂, which should shift nothing, yet its vacuum step lies 0.26 ± 0.05 V from that of the stack with no layer, for an unknown cause. So the zero of these shifts is unsure by about that much, and those from the blank were mostly more negative than the measured ones. This layer's mean shift is negative from the blank and positive from the stack with no layer, so the calculation doesn't show which way it moves a threshold.", "threshold_shift_of_all_cells_V": {"mean": -0.094, "standard_error": 0.076, "cells": 127, "mean_from_the_stack_with_no_layer": 0.171}, "r2SCAN": {"vacuum_step_hafnia_less_silica_eV": -1.22, "slab_gap_eV": 4.261, "highest_filled_state_shares": {"O": 0.91, "Si": 0.0, "Hf": 0.06, "Al": 0.0, "Gd": 0.02}, "lowest_empty_state_shares": {"O": 0.14, "Si": 0.0, "Hf": 0.86, "Al": 0.0, "Gd": 0.0}, "threshold_shift_V": 0.221, "largest_force_left_eV_per_angstrom": 0.095, "dopants": {"Al": {"effective_coordination_number": 4.06, "oxygen_bond_angstrom": 1.802, "share_of_its_oxygens_on_Si": 0.38, "share_of_its_oxygens_on_Hf": 0.57}, "Gd": {"effective_coordination_number": 5.5, "oxygen_bond_angstrom": 2.325, "share_of_its_oxygens_on_Si": 0.36, "share_of_its_oxygens_on_Hf": 0.55}}, "Si_O_Si_bridges": 42, "oxygens_on_one_Si": 12, "O_O_bonds": 0}, "structure_from_the_learned_potentials": {"cell_angstrom": [10.5, 10.5, 29.0], "elements": "O O Si Si Si Si O Si O O O Si O O O O O O O O Si Si Si Si O O O O O O O Si O O O O O O Si O Si O O O Si Si Si Si O O Si Si Si O O O Si O O O O O O Si Si Si O O O O O O Hf O O O Hf O Hf O O Hf Hf O Hf O O O O Hf O Hf Hf O O O O O O O O O O O O O O O O Hf O O Hf Hf O Hf O O O O Hf Hf Hf O Hf Hf Hf Hf O O O O O O Hf O O O O Hf Hf O O Hf O Al Al O O Al O Al O Gd O O O Al Al Gd O O O O", "tags": "01000011111001110101001001000010001001101101101111101111101100010011000011211122222122212221112211222121211111121222211212121221121122211211212111111111111111111111", "positions_angstrom": [[1.488, 1.186, 7.258], [4.629, 9.662, 10.638], [5.208, 3.607, 6.602], [2.001, 6.512, 8.823], [0.108, 1.765, 7.953], [2.524, 10.424, 7.032], [0.331, 1.782, 9.513], [6.625, 3.676, 13.418], [3.336, 1.544, 12.681], [1.578, 3.186, 11.149], [7.405, 2.821, 12.3], [10.142, 4.735, 8.253], [2.964, 9.984, 8.551], [9.349, 6.991, 16.643], [2.57, 8.943, 12.556], [5.543, 9.891, 13.234], [0.076, 7.246, 5.459], [7.584, 8.581, 14.59], [6.92, 10.474, 6.471], [1.357, 0.598, 11.815], [5.449, 0.636, 6.805], [6.545, 5.991, 6.744], [4.606, 5.433, 12.124], [3.738, 6.014, 6.467], [5.057, 3.62, 8.219], [6.726, 3.684, 10.011], [7.717, 6.801, 5.988], [5.443, 2.107, 6.125], [2.614, 6.814, 5.635], [1.752, 9.341, 6.1], [2.344, 7.302, 10.192], [5.653, 4.68, 9.282], [9.348, 0.839, 7.443], [1.266, 7.563, 7.827], [9.76, 7.183, 13.945], [9.539, 5.99, 7.432], [3.376, 6.123, 8.052], [9.78, 10.198, 13.154], [0.027, 2.974, 10.594], [9.103, 8.836, 6.574], [5.763, 10.241, 11.666], [9.689, 10.094, 10.587], [10.342, 3.314, 7.472], [9.802, 2.079, 11.762], [6.949, 2.329, 10.837], [9.23, 7.217, 6.388], [2.487, 1.842, 11.345], [6.53, 9.852, 14.58], [4.653, 5.084, 10.502], [9.65, 4.119, 9.801], [10.203, 0.485, 11.85], [4.172, 0.146, 9.43], [2.596, 7.517, 11.809], [1.588, 6.711, 15.001], [0.334, 4.677, 13.86], [7.194, 9.615, 11.22], [0.65, 6.246, 13.761], [7.96, 9.428, 8.668], [3.349, 1.452, 10.039], [7.893, 1.334, 9.953], [6.523, 4.466, 6.176], [3.907, 4.44, 6.039], [3.986, 0.092, 6.285], [8.168, 10.22, 10.071], [1.427, 7.761, 6.21], [8.323, 10.082, 7.241], [3.643, 4.687, 13.201], [1.372, 6.616, 12.37], [5.176, 6.732, 6.277], [1.083, 5.178, 8.863], [6.45, 5.825, 8.395], [5.37, 0.556, 8.424], [9.34, 4.625, 18.142], [7.642, 3.429, 17.769], [7.597, 4.372, 21.719], [10.485, 1.988, 15.351], [4.067, 4.044, 15.029], [9.371, 0.689, 19.85], [7.598, 8.153, 23.098], [0.602, 6.906, 21.517], [4.097, 4.377, 21.729], [5.848, 5.488, 22.002], [4.095, 8.156, 23.104], [2.707, 7.982, 19.562], [5.848, 0.244, 22.011], [0.597, 4.376, 21.728], [9.347, 1.607, 23.491], [7.393, 0.666, 14.736], [2.346, 1.612, 23.498], [4.097, 2.908, 23.122], [5.847, 1.609, 23.488], [0.506, 1.883, 19.386], [7.378, 7.135, 19.354], [2.202, 5.486, 19.947], [2.347, 9.304, 23.535], [2.347, 4.056, 23.541], [5.8, 3.006, 19.517], [2.197, 3.911, 15.922], [9.344, 4.052, 23.54], [0.6, 9.63, 21.718], [4.09, 1.658, 21.535], [5.873, 0.432, 19.799], [2.346, 6.861, 23.482], [2.474, 0.265, 14.977], [7.596, 1.654, 21.533], [9.36, 6.106, 19.692], [0.525, 3.42, 18.02], [2.608, 8.788, 16.699], [10.444, 9.468, 15.565], [5.702, 4.572, 18.06], [9.285, 3.21, 19.673], [4.085, 6.906, 21.518], [7.666, 1.958, 19.383], [0.599, 8.154, 23.103], [5.849, 9.3, 23.53], [2.347, 0.25, 22.016], [7.597, 9.627, 21.712], [2.345, 0.489, 19.943], [5.452, 8.106, 19.039], [4.096, 9.631, 21.718], [2.202, 9.611, 18.51], [0.597, 2.907, 23.123], [4.147, 1.833, 19.288], [9.348, 6.857, 23.47], [2.408, 4.361, 18.078], [9.347, 5.488, 22.002], [2.347, 5.494, 22.007], [6.205, 9.837, 18.114], [4.022, 0.218, 17.786], [5.85, 4.053, 23.541], [6.101, 5.106, 12.738], [1.044, 0.691, 17.644], [5.845, 6.86, 23.469], [0.599, 1.659, 21.536], [7.597, 2.905, 23.119], [9.516, 4.359, 16.165], [0.985, 5.951, 17.746], [9.346, 9.297, 23.528], [0.486, 8.56, 18.38], [0.866, 6.939, 19.501], [9.349, 0.244, 22.011], [5.814, 5.758, 19.896], [7.596, 6.9, 21.514], [0.632, 7.664, 16.444], [4.161, 3.176, 17.563], [0.484, 3.736, 15.336], [3.696, 10.019, 16.106], [3.99, 5.737, 18.203], [7.352, 5.896, 17.772], [4.201, 6.914, 19.592], [2.459, 2.899, 19.504], [0.797, 0.519, 15.881], [5.433, 9.659, 15.848], [7.938, 6.074, 15.429], [5.438, 2.874, 14.199], [7.818, 8.817, 18.505], [5.458, 5.052, 15.977], [2.55, 0.04, 13.179], [9.336, 8.914, 14.241], [8.224, 2.279, 15.854], [5.731, 1.319, 11.255], [7.386, 0.916, 17.639], [7.717, 4.041, 14.529], [4.105, 6.965, 12.131]]}, "structure_after_r2SCAN": {"cell_angstrom": [10.5, 10.5, 29.0], "elements": "O O Si Si Si Si O Si O O O Si O O O O O O O O Si Si Si Si O O O O O O O Si O O O O O O Si O Si O O O Si Si Si Si O O Si Si Si O O O Si O O O O O O Si Si Si O O O O O O Hf O O O Hf O Hf O O Hf Hf O Hf O O O O Hf O Hf Hf O O O O O O O O O O O O O O O O Hf O O Hf Hf O Hf O O O O Hf Hf Hf O Hf Hf Hf Hf O O O O O O Hf O O O O Hf Hf O O Hf O Al Al O O Al O Al O Gd O O O Al Al Gd O O O O", "tags": "01000011111001110101001001000010001001101101101111101111101100010011000011211122222122212221112211222121211111121222211212121221121122211211212111111111111111111111", "positions_angstrom": [[1.488, 1.186, 7.258], [4.645, 9.67, 10.638], [5.208, 3.607, 6.602], [2.001, 6.512, 8.823], [0.108, 1.765, 7.953], [2.524, 10.424, 7.032], [0.353, 1.812, 9.508], [6.72, 3.729, 13.364], [3.395, 1.603, 12.635], [1.611, 3.234, 11.12], [7.442, 2.839, 12.243], [10.142, 4.735, 8.253], [2.964, 9.984, 8.551], [9.445, 7.228, 16.396], [2.623, 8.977, 12.512], [5.57, 9.926, 13.213], [0.076, 7.246, 5.459], [7.655, 8.624, 14.501], [6.92, 10.474, 6.471], [1.408, 0.641, 11.798], [5.449, 0.636, 6.805], [6.545, 5.991, 6.744], [4.655, 5.454, 12.137], [3.738, 6.014, 6.467], [5.057, 3.62, 8.219], [6.757, 3.686, 9.962], [7.717, 6.801, 5.988], [5.443, 2.107, 6.125], [2.614, 6.814, 5.635], [1.752, 9.341, 6.1], [2.419, 7.342, 10.142], [5.653, 4.68, 9.282], [9.348, 0.839, 7.443], [1.266, 7.563, 7.827], [9.785, 7.242, 13.72], [9.539, 5.99, 7.432], [3.376, 6.123, 8.052], [9.797, 10.237, 13.1], [0.054, 3.01, 10.585], [9.103, 8.836, 6.574], [5.795, 10.259, 11.64], [9.74, 10.121, 10.543], [10.342, 3.314, 7.472], [9.841, 2.108, 11.751], [6.98, 2.337, 10.789], [9.23, 7.217, 6.388], [2.523, 1.894, 11.313], [6.614, 9.893, 14.512], [4.671, 5.056, 10.522], [9.654, 4.141, 9.801], [10.253, 0.516, 11.811], [4.172, 0.146, 9.43], [2.666, 7.553, 11.757], [1.604, 6.832, 14.864], [0.39, 4.741, 13.755], [7.228, 9.631, 11.21], [0.672, 6.316, 13.635], [7.96, 9.428, 8.668], [3.369, 1.477, 10.007], [7.927, 1.339, 9.918], [6.523, 4.466, 6.176], [3.907, 4.44, 6.039], [3.986, 0.092, 6.285], [8.206, 10.226, 10.06], [1.427, 7.761, 6.21], [8.323, 10.082, 7.241], [3.737, 4.714, 13.25], [1.441, 6.631, 12.258], [5.176, 6.732, 6.277], [1.083, 5.178, 8.863], [6.45, 5.825, 8.395], [5.37, 0.556, 8.424], [9.452, 4.697, 18.058], [7.76, 3.512, 17.676], [7.745, 4.487, 21.572], [10.638, 2.092, 15.259], [4.226, 4.091, 15.086], [9.518, 0.793, 19.721], [7.746, 8.268, 22.951], [0.75, 7.022, 21.37], [4.246, 4.493, 21.582], [5.996, 5.604, 21.856], [4.244, 8.271, 22.957], [2.846, 8.083, 19.43], [5.996, 0.36, 21.864], [0.746, 4.492, 21.582], [9.495, 1.722, 23.344], [7.469, 0.712, 14.64], [2.494, 1.727, 23.351], [4.245, 3.023, 22.975], [5.996, 1.724, 23.342], [0.647, 1.983, 19.262], [7.524, 7.238, 19.236], [2.347, 5.599, 19.814], [2.496, 9.42, 23.388], [2.495, 4.172, 23.395], [5.91, 3.102, 19.368], [2.288, 4.065, 15.851], [9.492, 4.168, 23.393], [0.748, 9.746, 21.572], [4.238, 1.774, 21.388], [6.013, 0.532, 19.674], [2.494, 6.977, 23.335], [2.598, 0.338, 14.91], [7.744, 1.77, 21.386], [9.508, 6.191, 19.576], [0.664, 3.54, 17.957], [2.736, 8.873, 16.619], [10.588, 9.563, 15.446], [5.862, 4.681, 17.952], [9.404, 3.287, 19.558], [4.234, 7.022, 21.371], [7.792, 2.043, 19.26], [0.747, 8.27, 22.956], [5.998, 9.415, 23.383], [2.496, 0.365, 21.869], [7.746, 9.742, 21.565], [2.49, 0.605, 19.814], [5.601, 8.192, 18.907], [4.244, 9.747, 21.572], [2.322, 9.712, 18.409], [0.745, 3.022, 22.976], [4.287, 1.923, 19.156], [9.497, 6.972, 23.323], [2.531, 4.488, 17.961], [9.496, 5.603, 21.855], [2.495, 5.61, 21.86], [6.34, 9.918, 18.004], [4.147, 0.325, 17.683], [5.999, 4.169, 23.394], [6.177, 5.154, 12.703], [1.169, 0.787, 17.537], [5.994, 6.975, 23.322], [0.747, 1.774, 21.389], [7.745, 3.02, 22.972], [9.658, 4.483, 16.099], [1.09, 6.072, 17.625], [9.494, 9.413, 23.381], [0.617, 8.67, 18.3], [1.004, 7.041, 19.373], [9.497, 0.359, 21.865], [5.965, 5.858, 19.761], [7.744, 7.016, 21.368], [0.76, 7.778, 16.359], [4.321, 3.317, 17.34], [0.602, 3.85, 15.242], [3.826, 10.096, 16.03], [4.132, 5.835, 18.082], [7.542, 5.979, 17.679], [4.336, 7.02, 19.46], [2.636, 3.004, 19.335], [0.928, 0.61, 15.778], [5.559, 9.711, 15.812], [7.981, 6.17, 15.291], [5.567, 2.936, 14.213], [7.953, 8.915, 18.406], [5.647, 5.187, 15.883], [2.639, 0.078, 13.12], [9.419, 8.939, 14.185], [8.35, 2.334, 15.742], [5.762, 1.33, 11.21], [7.512, 0.99, 17.54], [7.864, 4.093, 14.42], [4.167, 6.992, 12.111]]}, "run_times": ["melt and quench of 2 cells with the learned potential PET-MAD, 64 runs (164 atoms): 2,095 to 5,584 s each on 4 vCPUs (AMD EPYC, Intel Xeon).", "r²SCAN relaxation in VASP, 128 runs (164 atoms): 663 to 18,390 s each on 16 vCPUs (AMD EPYC, Intel Xeon).", "HSE06 single point in VASP, 4 runs (164 atoms): 1,049 to 1,639 s each on 16 vCPUs (AMD EPYC, Intel Xeon)."]}